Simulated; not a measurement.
{"formula": "TaCrSi", "space_group": "Pnma", "property": "magnetic ordering temperature, exchange couplings and magnons", "method": {"name": "r²SCAN linear response, with a classical Monte Carlo", "program": "The DFT code and UppASD 6.0.2"}, "notes": ["The spins are turned slightly, with all the electrons free to relax, and the energy is mapped on E = −Σ J e·e over pairs of unit vectors, so a positive J favours parallel spins.", "The Curie–Weiss temperature is much rougher than an ordering temperature, and can have the wrong sign where couplings compete.", "A coupling's neighbours are the number of such pairs that an atom of its first site has, on average.", "The values leave out spin–orbit coupling.", "The remaining notes are on the crystal's structure and ground state.", "r²SCAN can give a metal moments that are too large, or that the real one lacks, and can choose the wrong order."], "caution": "Some of these results are doubtful; see the notes after them.", "values": {"neel_temperature_K": 1230, "mean_field_temperature_K": 1730, "curie_weiss_temperature_K": -748, "model_keeps_the_order": true, "magnon_bandwidth_meV": 504, "fastest_magnon_speed_km_per_s": 120, "mean_spins_with_what_they_induce_μB": {"Cr": 2.14}, "chief_couplings": [{"pair": "Cr–Cr", "distance_Å": 2.65, "neighbours": 2, "spins": "opposed", "J_meV": -114.5}, {"pair": "Cr–Cr", "distance_Å": 3.68, "neighbours": 2, "spins": "parallel", "J_meV": 25.8}, {"pair": "Cr–Cr", "distance_Å": 4.29, "neighbours": 2, "spins": "parallel", "J_meV": 9.4}, {"pair": "Cr–Cr", "distance_Å": 4.42, "neighbours": 4, "spins": "opposed", "J_meV": -21.8}, {"pair": "Cr–Cr", "distance_Å": 4.95, "neighbours": 2, "spins": "opposed", "J_meV": -12.5}, {"pair": "Cr–Cr", "distance_Å": 5.65, "neighbours": 4, "spins": "parallel", "J_meV": 10.0}]}, "structure": {"cell": {"a": 6.246, "b": 3.675, "c": 7.53}, "sites": [["Ta", "4c", 0.0343, 0.25, 0.1731], ["Cr", "4c", 0.1383, 0.25, 0.5549], ["Si", "4c", 0.2597, 0.25, 0.8639]], "relaxed_in": "r²SCAN", "starting_structure": "a calculated one from the Alexandria database"}, "ground_state": {"method": "r²SCAN", "program": "dft", "energy_above_hull_meV_per_atom": 0, "magnetic_order": "antiferromagnetic"}, "notes_on_the_results": {"notes": ["The state that began with all its spins parallel has moments of quite other sizes, and lies 126 meV per spin above this order in r²SCAN, which is far less than in the model. So its spins don't follow the model, and none of these values can be relied on.", "In this calculation it is a metal. The moment on Ta (0.16 μB) counts as induced, and not as a spin. Induced moments are by Hirshfeld's partitioning.", "All of one atom's couplings add up to: Cr +446 meV. In such a sum each counts as positive where it favours this order. The model fades them out between 12 and 24 Å, and each sum is of the faded ones, though the chief couplings are given whole. In the model, parallel spins lie 320 meV per spin above this order, with the structure held.", "In the model this order is stable against every small turn, so no spiral, canting or other order lies lower.", "The magnons are from linear spin-wave theory without anisotropy. The higher magnons would be broadened by the electrons' spin flips.", "The response is on a k-mesh of 500 points, with a smearing of 0.1 eV.", "A metal's distant couplings converge slowly. In our test on 142 metals of up to 16 atoms, by the force theorem, a k-mesh 1.5 times as fine, with the couplings faded out by 36 Å, changed the mean-field temperature by a median 1%. It changed those stiffnesses and magnon speeds that we would give as values by a median 3%, and one in ten by over 14%, and it reversed the order's stability against small turns in 9 of the metals."]}, "run_times": {"this_property": ["r²SCAN single point (12 atoms, 90 k-points, spin-polarised, light settings): 14 s on 4 vCPUs (AMD EPYC).", "r²SCAN single point with exchange couplings (12 atoms, 500 k-points, spin-polarised): 17 min on 16 vCPUs (Intel Xeon).", "UppASD, classical Heisenberg Monte Carlo temperature scan with the model's ground state and spin waves (4 spins and 2,652 couplings per cell, supercells of some thousands of spins): 4.5 min on 4 vCPUs (Intel Xeon).", "Together these used 4.8 vCPU-hours."]}}